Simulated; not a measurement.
{"formula": "SmMo2SbO9", "space_group": "C2/c", "property": "elastic stiffness", "method": {"name": "r²SCAN, from the stresses under strains of about 1% with the atoms relaxed, at 0 K", "program": "our DFT code", "known_error": "In our tests of r²SCAN on semiconductors and insulators without moments, the bulk modulus was typically 6% from the measured one (167 crystals), and the shear modulus 4%, mostly too high (57)."}, "notes": ["The constants are the independent ones, in Voigt's notation, with x along a and y in the plane of a and b.", "The first three moduli are a polycrystal's, as Hill's means of Reuss's and Voigt's bounds, and they give the sound speeds and the Debye temperature. The hydrostatic bulk modulus is a single crystal's, in the limit of zero pressure. The minimum conductivity is Cahill's estimate of what vibrations alone would carry in the same solid fully disordered, at high temperature, and isn't the crystal's.", "An elastically stable crystal can still have unstable vibrations.", "With 4f held in the core, any softening from those electrons' order or their response to a strain is left out. In our tests on 19 such crystals of trivalent lanthanides, eight of them elements, the bulk modulus was typically 4% from the measured one.", "The values leave out spin–orbit coupling.", "The remaining notes are on the crystal's structure and ground state.", "Sm is calculated as trivalent, with its 4f electrons held in the core, so their moment and levels are left out. Its PAW file is pslibrary's, regenerated with an added f projector that was set by agreement with VASP.", "Sm's empty 4f level may really lie below the conduction band, and narrow the gap.", "The gap in r²SCAN is usually too narrow, unless a real 4f level lies inside it.", "The ground state's values with spin–orbit coupling are our DFT code's without it, plus the changes that VASP finds in r²SCAN, since our DFT code can't add it with our PAW files that hold 4f electrons in the core."], "structure": {"cell": {"a": 13.029, "b": 14.312, "c": 10.843, "beta": 123.77}, "sites": [["Sm", "4e", 0, 0.1249, 0.25], ["Sm", "4e", 0, 0.6729, 0.25], ["Mo", "8f", 0.1541, 0.1058, 0.0274], ["Mo", "8f", 0.247, 0.1877, 0.6969], ["Sb", "8f", 0.1347, 0.4843, 0.536], ["O", "8f", 0.0183, 0.4426, 0.6001], ["O", "8f", 0.0798, 0.0159, 0.9001], ["O", "8f", 0.0846, 0.2122, 0.9385], ["O", "8f", 0.1208, 0.262, 0.277], ["O", "8f", 0.1385, 0.0869, 0.1771], ["O", "8f", 0.1411, 0.1632, 0.5094], ["O", "8f", 0.18, 0.2672, 0.7556], ["O", "8f", 0.189, 0.4084, 0.9254], ["O", "8f", 0.2089, 0.4211, 0.1985]], "relaxed_in": "r²SCAN", "starting_structure": "a calculated one from the Materials Project"}, "values": {"bulk_modulus_GPa": 49.5, "shear_modulus_GPa": 27.0, "young_modulus_GPa": 68.6, "poisson_ratio": 0.27, "elastically_stable": true, "elastic_constants_GPa": {"C11": 123, "C12": 37.3, "C13": 28.0, "C22": 70.5, "C23": 34.2, "C33": 67.7, "C44": 33.2, "C55": 25.8, "C66": 27.8, "C15": -4.8, "C25": -0.6, "C35": -3.4, "C46": 0.8}, "density_g_per_cm3": 4.81, "hydrostatic_bulk_modulus_GPa": 48.0, "bulk_modulus_bounds_GPa": [48.0, 51.1], "shear_modulus_bounds_GPa": [25.9, 28.1], "universal_anisotropy_index": 0.49, "bulk_over_shear_modulus": 1.83, "young_moduli_along_x_y_z_GPa": [100, 48.3, 49.9], "linear_compressibilities_along_x_y_z_per_TPa": [3.75, 7.62, 9.48], "longitudinal_sound_speed_km_per_s": 4.22, "transverse_sound_speed_km_per_s": 2.37, "mean_sound_speed_km_per_s": 2.64, "debye_temperature_K": 311, "minimum_lattice_thermal_conductivity_W_per_m_K": 0.78}, "ground_state": {"method": "r²SCAN", "program": "our DFT code", "energy_above_hull_meV_per_atom": 0, "magnetic_order_without_4f_moments": "none"}, "run_times": {"this_property": ["Our DFT code, r²SCAN relaxation in a fixed cell for the elastic constants, 9 runs (52 atoms, 3×3×3 k-mesh): from 47 s (7 steps) to 2.6 min (8 steps) on 16 vCPUs, summing to 17 min."]}}